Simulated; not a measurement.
{"material": "amorphous Ge₁₉As₁₇Se₆₄", "nominal_atomic_percent": {"As": 17.0, "Ge": 19.0, "Se": 64.0}, "how_its_cells_were_made": "A learned potential (a NEP) cooled 6 melts of about 100 atoms (starting temperature 1200 K) at 0.7 K/ps, under 0.3 GPa, and another, PET-MAD, annealed them. VASP, in r²SCAN+rVV10 without spin, then relaxed each glass's atoms and volume at 0 K. The melts were cooled under a load, which was chosen to bring six trial glasses near their measured densities. So fast a quench leaves more disorder than a real glass has, and the composition may really crystallise or unmix.", "cells": 6, "density": {"method": "The volume that VASP's r²SCAN+rVV10 gave after the learned potential's quench.", "known_error": "It was about 4% under the measured density in 32 chalcogenide glasses and films.", "g_per_cm3": 4.16}, "thermal_conductivity": {"method": "Calculated by the harmonic theory of Allen and Feldman, in r²SCAN+rVV10 without spin, by our plane-wave PAW DFT code. That relaxed each cell's atoms again at its volume, to 0.003 eV/Å, and found its force constants by perturbation theory, at 300 eV and Γ. They were interpolated to 4×4×4 wavevectors, with the long-ranged forces of the Born charges. Those forces are left out in cell 5, where the filled and empty levels at that k-point, which may be a defect's, lie within 0.5 eV, and the levels there are smeared by 0.05 eV. A mode's diffusivity sums its couplings to the others by the heat flux, and we gave that sum's delta function a Gaussian's standard deviation of 0.39 to 0.41 meV, which is four spacings of the lower half of the modes. The modes have Bose–Einstein statistics, and the structure is frozen at every temperature. Anharmonicity, the long free paths of sound waves, any electrons' heat and a film's interfaces are left out.", "known_error": "It usually reads low, and it failed its check on changes. For about 35 chalcogenide glasses and films at room temperature, it gave a median of about 0.75 of the measured value, and 0.6 to 1.15 for eight in ten. Most bulk selenides read about 0.7, as did Ge₂Sb₂Te₅, the best-measured film, while one laboratory's films and two Te-rich glasses mostly read high. It followed the changes among bulk Ge–Ga–Se glasses, but among like tellurides it did worse than assuming none. Other temperatures are unchecked, and many such glasses soften or crystallise below 600 K.", "numerical_tests": "In tests on about ten chalcogenide cells, another k-point moved the value at 300 K by up to 4%, and the recommended 500 eV by about 1% at most. Leaving out the Born charges' forces lowered it by 2 to 6%. VASP's force constants, with our own sum, gave 7% more in one cell. Twice the atoms moved GeSe₂'s by −1 ± 3%.", "at_300_k_w_per_m_k": 0.137, "its_standard_error_over_the_cells": 0.003, "by_cell_at_300_k_w_per_m_k": {"1": 0.129, "2": 0.141, "3": 0.145, "4": 0.134, "5": 0.144, "6": 0.128}, "thermal_diffusivity_at_300_k_mm2_per_s": 0.108, "by_temperature_w_per_m_k": {"100 K": 0.121, "150 K": 0.13, "200 K": 0.134, "250 K": 0.136, "300 K": 0.137, "400 K": 0.138, "500 K": 0.139, "600 K": 0.139}}, "minimum_thermal_conductivity": {"method": "Cahill and Pohl's formula, for comparison, with the speeds of sound from Voigt's averages of VASP's r²SCAN+rVV10 elastic constants. For those a learned potential proposed how the ions follow a strain.", "known_error": "It reads high. For about 35 chalcogenides, the value at 300 K was a median 1.3 times the measured one, and 1.1 to 2.1 for eight in ten. Such cells' Young's moduli average about 14% under the measured ones, so the speeds are probably a little low.", "longitudinal_and_transverse_speeds_km_per_s": [2.09, 1.1], "at_300_k_w_per_m_k": 0.24, "at_high_temperature_w_per_m_k": 0.24}, "thermodynamics": {"method": "Our harmonic sums over the same r²SCAN+rVV10 modes of our DFT code, at constant volume.", "known_error": "They weren't checked against measurements. They leave out anharmonicity, expansion, the glass transition and the configurational entropy.", "heat_capacity_j_per_g_k": {"100 K": 0.219, "150 K": 0.264, "200 K": 0.286, "250 K": 0.298, "300 K": 0.306, "400 K": 0.313, "500 K": 0.317, "600 K": 0.319}, "vibrational_entropy_at_300_k_j_per_k_and_mole_of_atoms": 40.6, "zero_point_energy_mev_per_atom": 27.9}, "vibrations": {"method": "Our sums over the same harmonic r²SCAN+rVV10 modes and Allen–Feldman diffusivities of our DFT code, with the cells pooled. A participation ratio is 1 where all atoms share a mode's energy equally.", "known_error": "They weren't checked against measurements. In four cells of various glasses, VASP's wavenumbers agreed within about 5 cm⁻¹ (root mean square). So small a cell describes the lowest band poorly, and overstates a localised mode's participation ratio.", "columns": ["per cent of the modes", "their mean diffusivity in mm²/s", "per cent of the conductivity at 300 K", "their mean participation ratio at Γ", "per cent of the infrared intensity at Γ, by the Born charges of cells 1, 2, 3, 4 and 6"], "by_wavenumber_per_cm": {"0 to 20": [3.1, 0.413, 12.5, 0.42, 0.1], "20 to 40": [8.3, 0.278, 22.6, 0.47, 0.5], "40 to 60": [9.6, 0.2, 18.7, 0.44, 1.2], "60 to 80": [10.1, 0.15, 14.7, 0.44, 1.7], "80 to 100": [10.3, 0.114, 11.3, 0.44, 2.3], "100 to 120": [8.3, 0.081, 6.5, 0.38, 2.8], "120 to 140": [5.3, 0.047, 2.4, 0.28, 2.0], "140 to 160": [2.9, 0.024, 0.7, 0.18, 1.8], "160 to 180": [0.6, 0.009, 0.1, 0.06, 2.7], "180 to 200": [4.1, 0.015, 0.6, 0.12, 4.5], "200 to 220": [5.6, 0.021, 1.1, 0.12, 11.9], "220 to 240": [6.7, 0.028, 1.6, 0.14, 18.3], "240 to 260": [7.4, 0.035, 2.3, 0.18, 17.5], "260 to 280": [6.8, 0.037, 2.2, 0.19, 13.5], "280 to 300": [6.4, 0.035, 1.9, 0.16, 11.8], "300 to 320": [4.1, 0.025, 0.8, 0.11, 6.6], "320 to 340": [0.4, 0.007, 0.0, 0.05, 0.8]}}, "dielectric_response": {"method": "Perturbation theory in r²SCAN+rVV10 by our DFT code, on one shifted k-point, with the ions' part from the harmonic modes at Γ. One soft mode can dominate that part in a cell, so these are medians over cells 1, 2, 3, 4 and 6.", "known_error": "These weren't checked against measurements, and defect levels in a quenched cell's gap can inflate them. In 99 chalcogenide cells the electronic constant was a median 6% above that of a method in VASP, and the static one 9%.", "electronic_dielectric_constant": 6.61, "static_dielectric_constant": 9.5, "mean_born_charges_e": {"As": 1.58, "Ge": 2.37, "Se": -1.12}}, "run_times": ["r²SCAN+rVV10 relaxation, perturbation theory with a field and Allen–Feldman sums in our DFT code, 5 runs (98 to 102 atoms): 992 to 1,164 s each on 16 vCPUs (AMD EPYC).", "r²SCAN+rVV10 relaxation, perturbation theory and Allen–Feldman sums in our DFT code (98 atoms): 725 s on 16 vCPUs (AMD EPYC)."]}